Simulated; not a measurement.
{"formula": "Na2Sn3I8", "space_group": "C2/m", "property": "electric field gradients and quadrupole couplings", "method": {"name": "r²SCAN+rVV10", "program": "dft", "known_error": "In our tests on 74 crystals, 83 quadrupole couplings of various elements lay typically 10% from the measured ones, and within 25% four times in five, though small ones can be far off."}, "notes": ["The gradients are for atoms at rest. Vzz is the tensor's principal value of largest size. A coupling is the size of eQVzz/h, for the isotope's tabulated quadrupole moment Q (Stone, IAEA, INDC(NDS)-0833, 2021). A site's number counts its element's sites in the structure's order.", "Spin–orbit coupling is left out, which can move the gradients at and beside Sn and I. In our tests it moved some heavy elements' by next to nothing, and Bi's in Bi₂Se₃ by over half.", "The remaining notes are on the crystal's structure and ground state.", "The gap of a halide in r²SCAN+rVV10 is typically 25 to 35% too narrow, by our tests.", "With spin–orbit coupling a gap in r²SCAN+rVV10 is usually too narrow, so it needn't be nearer the real one than the gap without."], "caution": "Some of these results are doubtful; see the notes after them.", "structure": {"cell": {"a": 14.576, "b": 9.041, "c": 7.831, "beta": 90.83}, "sites": [["Na", "4i", 0.2698, 0, 0.9818], ["Sn", "2a", 0, 0, 0], ["Sn", "4h", 0, 0.2531, 0.5], ["I", "4i", 0.1327, 0, 0.3252], ["I", "4i", 0.3762, 0, 0.639], ["I", "8j", 0.1281, 0.2418, 0.8322]], "relaxed_in": "r²SCAN+rVV10", "starting_structure": "a calculated one from the Alexandria database"}, "values": {"sites": {"Na": {"Vzz_1e21_V_per_m2": 0.21, "asymmetry": 0.07, "isotope": "23Na", "quadrupole_coupling_size_MHz": 0.537, "highest_NQR_line_MHz": 0.269}, "Sn1": {"Vzz_1e21_V_per_m2": -1.23, "asymmetry": 0.58}, "Sn2": {"Vzz_1e21_V_per_m2": -1.95, "asymmetry": 0.98}, "I1": {"Vzz_1e21_V_per_m2": -5.36, "asymmetry": 0.13, "Vzz_axis": "along b", "isotope": "127I", "quadrupole_coupling_size_MHz": 89.2, "highest_NQR_line_MHz": 26.7}, "I2": {"Vzz_1e21_V_per_m2": -29.4, "asymmetry": 0.0, "Vzz_axis": "at 87° to its shortest bond (to Sn)", "isotope": "127I", "quadrupole_coupling_size_MHz": 489, "highest_NQR_line_MHz": 147}, "I3": {"Vzz_1e21_V_per_m2": -22.5, "asymmetry": 0.18, "Vzz_axis": "at 64° to its shortest bond (to Na)", "isotope": "127I", "quadrupole_coupling_size_MHz": 374, "highest_NQR_line_MHz": 111}}}, "ground_state": {"method": "r²SCAN+rVV10", "program": "dft", "energy_above_hull_meV_per_atom": 29, "magnetic_order": "none"}, "notes_on_the_results": {"notes": ["By Löwdin's projections, I1's p orbital along the axis of Vzz holds 1.79 electrons, and the two across it 1.75 each on average; I2's p orbital along the axis of Vzz holds 1.93 electrons, and the two across it 1.69 each on average; I3's p orbital along the axis of Vzz holds 1.93 electrons, and the two across it 1.74 each on average. These counts move charge from anions to cations, so they compare only between sites with like neighbours, and to about 0.03 electron. In our tests such counts followed large changes of a gradient, but not always those of about 10%.", "Where the asymmetry is near 1, Vzz's sign and axis say little.", "The remaining notes are on the crystal's structure and ground state.", "The crystal's relaxation moved far from the starting structure."]}, "run_times": {"this_property": ["r²SCAN+rVV10 single point with electric field gradients (13 atoms, 80 k-points): 11 s on 16 vCPUs (Intel Xeon).", "r²SCAN+rVV10 single point (13 atoms, 80 k-points): 21 s on 16 vCPUs (Intel Xeon).", "Together these used 8.5 vCPU-minutes."]}}